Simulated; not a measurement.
{"formula": "VMn3Rh4", "space_group": "Pmmm", "property": "plasma frequency and Fermi velocity", "method": {"name": "r²SCAN", "program": "The DFT code and BoltzTraP2 26.3.1", "known_error": "In our tests on 28 metals, its plasma frequencies missed the measured ones by 13% in the median and were mostly too high, most of all in the magnets Fe and FeSn, at 1.7 and 2.6 times the measured."}, "notes": ["BoltzTraP2 interpolated the bands from 2046 irreducible k-points. The sums over the Fermi surface are at 300 K, without spin–orbit coupling. The plasma frequency is Drude's, unscreened. All electrons are taken to have one mean free path λ, which isn't calculated. Correlations that make electrons heavier are left out.", "These are the figures of the magnetic order that is given, and can change much with that order.", "The remaining notes are on the crystal's structure and ground state.", "r²SCAN can give a metal moments that are too large, or that the real one lacks, and can choose the wrong order.", "r²SCAN's large moments on Mn made several metals' volumes over 5% too large in our tests."], "values": {"plasma_frequency_eV": 3.56, "rms_fermi_velocity_1e5_m_per_s": 3.98, "resistivity_times_mean_free_path_1e-16_ohm_m2": 17.4, "lowest_plasma_frequency_eV": 2.73, "highest_plasma_frequency_eV": 4.0, "resistivity_times_mean_free_path_along_best_axis_1e-16_ohm_m2": 13.9, "resistivity_times_mean_free_path_along_worst_axis_1e-16_ohm_m2": 29.1, "spin_polarisation_of_current_percent": 27}, "structure": {"cell": {"a": 3.056, "b": 4.29, "c": 8.516}, "sites": [["V", "1a", 0, 0, 0], ["Mn", "1c", 0, 0, 0.5], ["Mn", "2r", 0, 0.5, 0.2531], ["Rh", "1f", 0.5, 0.5, 0], ["Rh", "1h", 0.5, 0.5, 0.5], ["Rh", "2s", 0.5, 0, 0.2366]], "relaxed_in": "r²SCAN", "starting_structure": "a calculated one from the Alexandria database"}, "ground_state": {"method": "r²SCAN", "program": "dft", "energy_above_hull_meV_per_atom": 18, "magnetic_order": "ferromagnetic"}, "notes_on_the_results": {"notes": ["The plasma frequency is 4.00 eV along b, 3.80 along a and 2.73 along c, with a root mean square of 3.56.", "The resistivity times λ is 13.9 × 10⁻¹⁶ Ω m² along b, 15.0 along a and 29.1 along c, with a harmonic mean of 17.4.", "The mean plasma frequency is 2.84 eV for the majority spin and 2.14 eV for the minority spin, which add in squares. In these sums the two spins have 0.33 and 0.09 states per eV and atom, with root-mean-square velocities of 3.60 and 5.10 × 10⁵ m/s. With one relaxation time, the current's spin polarisation is 27%, in favour of the majority spin.", "The remaining notes are on the crystal's structure and ground state.", "The crystal lies 18 meV per atom above another structure of this formula, one from our own calculations in space group Cmcm."]}, "run_times": {"this_property": ["r²SCAN single point with band energies, 12 runs (8 atoms, 800 k-points, spin-polarised): from 16 s (bands at 409 k-points) to 77 s (bands at 410 k-points) on 16 vCPUs, summing to 6.4 min.", "BoltzTraP2, band interpolation and Boltzmann transport, 4 runs (8 atoms, 18 bands): from 9 s (120 irreducible k-points) to 43 s (2,046 irreducible k-points) on 4 vCPUs (AMD EPYC), summing to 81 s.", "Together these used 1.8 vCPU-hours."]}}